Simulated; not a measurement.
{"reaction": "TaCl3(OiPr)2 → TaCl3(OiPr) + OiPr", "what": "Loss of OiPr from trichlorodiisopropoxotantalum as a radical, in the gas", "ligands": {"OiPr": "isopropoxo"}, "about": "Each species is calculated as one uncharged molecule in vacuum, in its lowest form found, whatever its form in a real solid, liquid or vapour. Molecules are chosen to fill series, and some have never been made.", "series": ["Loss of X from TaCl3X2 as a radical, in the gas", "Loss of OiPr from Ta(OiPr)ₙCl₅₋ₙ as a radical, in the gas"], "method": {"program": "The DFT code, in Gaussian basis sets, with all electrons and scalar relativity (X2C).", "structures": "Shapes, conformers and spins were searched with the learned potential OrbMol-v2. The lowest few of each spin were then relaxed in PBE0-D3(BJ), which also gave the harmonic vibrations. That used x2c-TZVPPall on C and H, and the energies' basis on other atoms.", "energies": "Single points on those structures, each with a search for lower electronic states, in x2c-TZVPPall (quadruple zeta from K on) with added diffuse functions, and with no counterpoise correction. Open shells are unrestricted, and so is a singlet where that lowers it. Each species has the spin that is lowest in ωB97M-V, which is the main method. ωB97M(2) is a double hybrid. Its second-order term can fail badly for a partly filled d shell, above all in the first row.", "CCSD(T)": "On restricted Hartree–Fock orbitals, in x2c-TZVPPall, plus MP2's change on going to x2c-QZVPPall with added diffuse functions. Hf to Hg instead have cc-pwCVTZ-PP and cc-pwCVQZ-PP, with core potentials. The valence is correlated, with any shells just under it, and the rest is frozen. It isn't extrapolated to a complete basis.", "thermal_terms": "An ideal gas at 1 bar, of rigid rotors with PBE0-D3(BJ)'s unscaled harmonic vibrations. The entropy of modes under about 100 cm⁻¹ is damped by Grimme's formula. Only one conformer counts, so entropies and free energies of floppy molecules are rough. All the methods share these terms, and the spin–orbit shift.", "charges_and_bond_orders": "Intrinsic charges and spin populations come from the DFT code's own form of intrinsic atomic orbitals, and bond orders are Wiberg–Mayer indices in similar orbitals.", "spin_orbit_coupling": "Its shift is that of self-consistent two-component PBE0, in a triple-zeta basis with spin–orbit core potentials on heavy atoms. A light degenerate radical has its first-order lowering instead, and a free F, Cl or Br atom has its hydride's shift plus that lowering (an atom's from the DFT code's built-in PBE atom)."}, "check_against_measurements": "This reaction counts as unchecked, as the check had too few cases like it. On 30 measured transition metals' bond enthalpies (nearly all to F, Cl or methyl, and none of them to Zr or Hf), ωB97M-V is off by a mean of 18 kJ/mol (4.8%), and passes the marks that were set beforehand.", "check_of_the_search": "Of 139 random reactions that were searched again, with 2.5 times the effort and other random starts, 0 of 263 species and 2 of 32 saddles came out over 4 kJ/mol lower. The largest fall in a barrier was 41 kJ/mol (13%). The reaction enthalpies moved by a mean of 0.1 kJ/mol (0.04%). That leaves out 1 whose repeat hadn't ended.", "products_less_reactants": {"enthalpy_at_298_K_kJ_per_mol": {"ωB97M-V": 406.7, "PBE0-D3(BJ)": 399.1, "r²SCAN-D4": 403.1, "ωB97M(2)": 425.6, "CCSD(T)": 430.2}, "agreement": "The 5 values agree on its sign. They span 31 kJ/mol, or 8% of ωB97M-V's.", "its_parts_kJ_per_mol": {"ωB97M-V electronic energy": 420.1, "spin–orbit shift": -2.4, "PBE0-D3(BJ) zero-point energy": -11.2, "heating to 298 K": 0.3}, "PBE0-D3(BJ)_entropy_at_298_K_J_per_mol_K": 203, "ωB97M-V_Gibbs_energy_at_1_bar_kJ_per_mol": {"298 K": 346, "500 K": 303, "700 K": 260}, "D3(BJ)_dispersion's_part_of_PBE0's_value_kJ_per_mol": 18.6}, "the_broken_bond_in_PBE0-D3(BJ)": {"ligand": "OiPr", "distances_Å": {"Ta–O": 1.834}, "bond_order": 1.14, "relaxed_force_constant_N_per_m": 446, "ligand's_intrinsic_charge_e": -0.2, "ligand's_Bader_charge_e": -0.49, "electronic_energy_to_part_the_unrelaxed_fragments_kJ_per_mol": 505, "their_relaxation_afterwards_kJ_per_mol": {"the rest": -85, "the ligand": -7}}, "ceilings_on_the_rate": {"method": "A rough ceiling, as no path was searched: the equilibrium constant, times the rate at which the two products would rejoin if every collision of hard spheres 5 Å across did so, and at most kT/h. A barrier to rejoining, a change of spin or the need to line up makes the real rate lower, perhaps by powers of ten. It's the forward rate alone, in the high-pressure limit, so a small molecule at a reactor's pressure can be far slower, and a surface far faster. The rates aren't checked against measurements, and an error of 10 kJ/mol changes one 8-fold at 300 °C. The methods share their entropies, whose error can be tenfold too, and isn't in the spread.", "200 °C": {"log10_of_the_rate_per_s": {"ωB97M-V": -24.3, "PBE0-D3(BJ)": -23.5, "r²SCAN-D4": -23.9, "ωB97M(2)": -26.4, "CCSD(T)": -26.9}, "spread_across_methods_in_powers_of_ten": 3.4, "in_ωB97M-V": {"set_by": "the products' parting", "ΔH_kJ_per_mol": 405, "log10_of_the_prefactor_of_exp(−ΔH/RT)_per_s": 20.4}}, "300 °C": {"log10_of_the_rate_per_s": {"ωB97M-V": -16.5, "PBE0-D3(BJ)": -15.8, "r²SCAN-D4": -16.1, "ωB97M(2)": -18.2, "CCSD(T)": -18.6}, "spread_across_methods_in_powers_of_ten": 2.8, "in_ωB97M-V": {"set_by": "the products' parting", "ΔH_kJ_per_mol": 404, "log10_of_the_prefactor_of_exp(−ΔH/RT)_per_s": 20.3}}, "400 °C": {"log10_of_the_rate_per_s": {"ωB97M-V": -10.9, "PBE0-D3(BJ)": -10.4, "r²SCAN-D4": -10.7, "ωB97M(2)": -12.4, "CCSD(T)": -12.8}, "spread_across_methods_in_powers_of_ten": 2.4, "in_ωB97M-V": {"set_by": "the products' parting", "ΔH_kJ_per_mol": 403, "log10_of_the_prefactor_of_exp(−ΔH/RT)_per_s": 20.3}}}, "species": [{"species": "TaCl3(OiPr)2", "name": "trichlorodiisopropoxotantalum", "formula": "C6H14Cl3O2Ta", "spin": "singlet", "starts_relaxed": {"by the learned potential": 32, "by DFT, until clearly higher": 5}, "in_PBE0-D3(BJ)": {"bonds_to_the_centre": [{"ligand": "Cl", "count": 1, "distances_Å": {"Ta–Cl": 2.34}, "bond_order": 0.85, "relaxed_force_constant_N_per_m": 210, "ligand's_intrinsic_charge_e": -0.38}, {"ligand": "Cl", "count": 1, "distances_Å": {"Ta–Cl": 2.308}, "bond_order": 0.94, "relaxed_force_constant_N_per_m": 225, "ligand's_intrinsic_charge_e": -0.35}, {"ligand": "Cl", "count": 1, "distances_Å": {"Ta–Cl": 2.386}, "bond_order": 0.76, "relaxed_force_constant_N_per_m": 166, "ligand's_intrinsic_charge_e": -0.43}, {"ligand": "OiPr", "count": 2, "distances_Å": {"Ta–O": 1.834}, "bond_order": 1.14, "relaxed_force_constant_N_per_m": 446, "ligand's_intrinsic_charge_e": -0.2}], "angles_degrees": {"Cl–Ta–Cl": [88, 91, 179], "Cl–Ta–O": [87, 93, 120, 121], "O–Ta–O": [118]}, "centre's_charge_e": {"intrinsic": 1.56, "Bader": 2.81}, "dipole_moment_D": 4.41, "highest_filled_level_eV": -8.28, "orbital_gap_eV": 5.88, "zero_point_energy_kJ_per_mol": 526.4, "entropy_at_298_K_J_per_mol_K": 581, "strongest_harmonic_infrared_bands_[cm⁻¹,km/mol]": [[349, 128], [1038, 457], [1063, 128], [1138, 288], [1164, 224]], "atoms_Å": "Ta 0.000 0.000 0.000; Cl 1.771 1.047 -1.115; Cl -1.052 2.031 0.311; Cl -1.818 -1.035 1.148; C -0.219 -3.438 -1.426; C -1.022 -2.253 -1.915; C -1.118 -2.173 -3.421; O -0.424 -1.053 -1.440; H 0.801 -3.393 -1.813; H -0.188 -3.454 -0.336; H -0.678 -4.367 -1.767; H -2.023 -2.282 -1.470; H -1.678 -1.289 -3.725; H -1.628 -3.056 -3.808; H -0.123 -2.124 -3.865; C 1.230 -0.664 3.664; C 1.284 -1.535 2.430; C 2.590 -2.279 2.273; O 1.091 -0.713 1.286; H 0.273 -0.144 3.722; H 2.033 0.074 3.646; H 1.342 -1.279 4.558; H 0.444 -2.238 2.442; H 3.426 -1.578 2.236; H 2.738 -2.951 3.120; H 2.592 -2.871 1.357"}}, {"species": "TaCl3(OiPr)", "name": "trichloro(isopropoxo)tantalum", "formula": "C3H7Cl3OTa", "spin": "doublet", "⟨S²⟩_in_ωB97M-V": 0.752, "starts_relaxed": {"by the learned potential": 24, "by DFT, until clearly higher": 3}, "in_PBE0-D3(BJ)": {"bonds_to_the_centre": [{"ligand": "Cl", "count": 3, "distances_Å": {"Ta–Cl": 2.291}, "bond_order": 0.98, "relaxed_force_constant_N_per_m": 249, "ligand's_intrinsic_charge_e": -0.34}, {"ligand": "OiPr", "count": 1, "distances_Å": {"Ta–O": 1.835}, "bond_order": 1.17, "relaxed_force_constant_N_per_m": 475, "ligand's_intrinsic_charge_e": -0.2}], "angles_degrees": {"Cl–Ta–Cl": [99, 100, 129], "Cl–Ta–O": [101, 132]}, "centre's_charge_e": {"intrinsic": 1.24, "Bader": 2.3}, "centre's_intrinsic_spin_population": 0.93, "dipole_moment_D": 4.19, "highest_filled_level_eV": -5.39, "orbital_gap_eV": 3.16, "zero_point_energy_kJ_per_mol": 267.2, "entropy_at_298_K_J_per_mol_K": 484, "strongest_harmonic_infrared_bands_[cm⁻¹,km/mol]": [[375, 56], [385, 155], [1041, 181], [1159, 329], [3139, 47]], "atoms_Å": "Ta 0.000 0.000 0.000; Cl 0.028 -2.185 0.686; Cl -1.319 1.715 0.748; Cl 2.024 0.672 0.850; C 0.932 0.506 -3.449; C -0.372 -0.190 -3.130; C -0.420 -1.620 -3.620; O -0.594 -0.187 -1.726; H 1.080 0.550 -4.529; H 0.935 1.526 -3.062; H 1.773 -0.036 -3.010; H -1.206 0.375 -3.560; H 0.399 -2.198 -3.187; H -0.326 -1.646 -4.707; H -1.362 -2.092 -3.341"}}, {"species": "OiPr", "name": "isopropoxyl radical", "formula": "C3H7O", "smiles": "CC(C)[O]", "spin": "doublet", "⟨S²⟩_in_ωB97M-V": 0.754}], "run_times": ["search over shapes, conformers and spins, with the learned potential OrbMol-v2, 3 runs (11 to 26 atoms): 14 to 168 s each on 4 vCPUs (AMD EPYC, Intel Xeon).", "PBE0-D3(BJ) relaxations and vibrations, in the DFT code (26 atoms): 1,277 s on 16 vCPUs (AMD EPYC).", "single points in four functionals, with PBE0's charges and bond orders, in the DFT code (26 atoms): 243 s on 16 vCPUs (AMD EPYC).", "PBE0-D3(BJ) relaxations and vibrations, in the DFT code (15 atoms): 1,617 s on 8 vCPUs (AMD EPYC).", "single points in four functionals, with PBE0's charges and bond orders, in the DFT code (15 atoms): 365 s on 8 vCPUs (AMD EPYC).", "PBE0-D3(BJ) relaxations and vibrations, in the DFT code (11 atoms): 35 s on 4 vCPUs (AMD EPYC).", "single points in four functionals, with PBE0's charges and bond orders, in the DFT code (11 atoms): 49 s on 4 vCPUs (AMD EPYC).", "PBE0 single points without and with spin–orbit coupling, in the DFT code, 2 runs (15 to 26 atoms): 62 to 126 s each on 8 vCPUs (AMD EPYC).", "CCSD(T) in a triple-zeta basis, and MP2 in a quadruple-zeta one, in the DFT code, 2 runs (15 to 26 atoms): 54 to 59 s each on one H200.", "PBE0 single points without and with spin–orbit coupling, in the DFT code (11 atoms): 33 s on 4 vCPUs (AMD EPYC).", "CCSD(T) in a triple-zeta basis, and MP2 in a quadruple-zeta one, in the DFT code (11 atoms): 95 s on 8 vCPUs (AMD EPYC).", "PBE0-D3(BJ) single points of the two unrelaxed fragments, in the DFT code (15 atoms): 42 s on 8 vCPUs (AMD EPYC)."]}